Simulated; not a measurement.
{"material": "ScGe on BeTe(001)", "family": "metallic compounds on III–V and II–VI semiconductors", "design": {"semiconductor": "BeTe", "face": "(001)", "contact": "ScGe"}, "name": "ScGe on BeTe(001)", "semiconductor": "BeTe", "semiconductor_face": "(001)", "contact": "ScGe", "contact_structure": "CrB type", "contact_space_group": "Cmcm", "spin": "none, so any magnetic order is left out", "terminating_element": null, "segregated_element": null, "method": "Periodic cells of alternating semiconductor and contact, each with two interfaces and its own orientation of the contact, which takes the strain. The learned potential PET-MAD chose each cell's endings and arrangement. Our DFT code then relaxed all but the semiconductor's middle in r²SCAN (PAW, 480 eV). A barrier joins r²SCAN's Fermi level to the bulk's HSE06 band edges through the electrostatic potential in that middle, with spin–orbit coupling in the valence edge. It and the interface energy are means of the cell's two interfaces. The interface energy is against the bulk semiconductor and the strained contact, whose strain energy is the learned potential's, at the chemical potentials given, and against the pure element for any added atoms. A relaxation has settled once its forces are under 0.12 eV/Å and the next step promises under 0.03 eV, or once they are under 0.35 eV/Å and two steps have gained under 0.03 eV.", "check_against_measurements": {"summary": "This method failed its comparison with measurements on such contacts. Against 47 published barriers of cleanly laid contacts on III–V crystals, nearly all pure metals and two on an antimony-covered face, it was 0.30 eV off (root mean square), and 0.19 eV too low on average. The difference between two contacts on one crystal was 0.22 eV off, which is worse than the 0.17 eV of predicting none, though the difference between two semiconductors under one metal did beat that. These compounds, the ordered alloys and interface energies are unchecked. So these values are this method's, and aren't known to be a real contact's.", "properties": {}}, "notes": ["a negative interface energy may mean that the two crystals gain by reacting, or may come from a free chemical potential's being put in the middle of its range. The barrier is that of the arrangements found, and another search could give a different one", "every interface is clean and at 0 K; the search lets the outer 3 to 4 Å of each crystal mix, which for a reactive metal can take up most or all of the contact, as that may be only 11 Å thick", "the search is short and can miss the lowest arrangement, and the barriers have no image lowering or band bending", "the k-mesh is shifted to leave out the zone's centre, so states at a band's very edge aren't sampled; a negative barrier means that the Fermi level lies in the band, and its size is rough", "VASP supplied the band edges' small steps from the k-mesh to the true extrema, and the spin–orbit shift", "the comparison with measurements above has no II–VI crystal; in a separate one, electron barriers on ZnS, ZnTe and CdTe were nearly 0.4 eV too low"], "caution": "Some of these results are doubtful; see the notes after them.", "electron_barrier_eV": 1.08, "hole_barrier_eV": 1.33, "hse06_band_gap_eV": 2.41, "interface_energy_J_per_m2": 0.04, "values_are": "means over the cells", "cells_without_a_result": 0, "barrier_standard_error_eV": 0.24, "barrier_standard_error_is": "from these cells' scatter", "chemical_potentials_against_the_elements_eV": {"Be": -0.47, "Te": -0.47, "Sc": -0.91, "Ge": -0.91}, "cells": [{"contact_face": "(010)", "contact_strains_percent": [6.3, -0.3], "area_angstrom2": 64.1, "formula": "Be32Ge16Sc20Te36", "electron_barrier_eV": 0.47, "hole_barrier_eV": 1.94, "interface_energy_J_per_m2": -0.15, "rough_electron_barriers_at_the_semiconductors_upper_and_lower_faces_from_the_field_in_its_middle_eV": [0.38, 0.56], "k_mesh": [4, 4, 1], "largest_force_eV_per_angstrom": 0.115, "relaxation_settled": true, "thickest_mixed_layer_angstrom": 0.0, "contact_atoms": 36, "contact_atoms_over_3.6_angstrom_from_the_semiconductors": 24, "structure_from_the_learned_potential": {"lattice_angstrom": [[8.005, 0.0, 0.0], [0.0, 8.005, 0.0], [1.969, 1.99, 36.272]], "species": ["Ge", "Ge", "Ge", "Ge", "Sc", "Sc", "Sc", "Sc", "Sc", "Sc", "Te", "Te", "Te", "Te", "Be", "Be", "Be", "Be", "Te", "Te", "Te", "Te", "Be", "Be", "Be", "Be", "Te", "Te", "Te", "Te", "Be", "Be", "Be", "Be", "Te", "Te", "Te", "Te", "Be", "Be", "Be", "Be", "Te", "Te", "Te", "Te", "Be", "Be", "Be", "Be", "Te", "Te", "Te", "Te", "Be", "Be", "Be", "Be", "Te", "Te", "Te", "Te", "Be", "Be", "Be", "Be", "Te", "Te", "Te", "Te", "Be", "Be", "Be", "Be", "Te", "Te", "Te", "Te", "Sc", "Sc", "Sc", "Sc", "Sc", "Sc", "Ge", "Ge", "Ge", "Ge", "Ge", "Ge", "Ge", "Ge", "Sc", "Sc", "Sc", "Sc", "Sc", "Sc", "Sc", "Sc", "Ge", "Ge", "Ge", "Ge"], "cartesian_positions_angstrom": [[2.006, 3.998, -14.742], [2.007, 0.001, -14.742], [6.005, 0.001, -14.62], [6.005, 3.999, -14.62], [7.978, 6.002, -14.317], [4.037, 2.0, -14.314], [7.979, 2.0, -14.314], [4.038, 6.002, -14.318], [6.008, 8.003, -12.001], [6.008, 4.001, -12.001], [0.033, 6.001, -11.369], [3.971, 2.0, -11.368], [3.971, 6.002, -11.37], [0.033, 1.999, -11.367], [2.002, 2.0, -9.873], [2.002, 6.002, -9.874], [6.005, 6.005, -9.884], [6.005, 2.003, -9.883], [2.005, 8.003, -8.513], [2.005, 4.001, -8.513], [6.006, 4.003, -8.489], [6.006, 8.005, -8.489], [3.98, 0.0, -7.062], [0.026, 0.0, -7.062], [3.979, 4.003, -7.06], [0.026, 4.003, -7.061], [4.005, 6.004, -5.68], [4.005, 1.999, -5.68], [0.0, 6.003, -5.68], [0.0, 1.999, -5.68], [6.004, 2.001, -4.245], [6.004, 6.004, -4.245], [2.001, 2.001, -4.245], [2.001, 6.004, -4.245], [6.004, 4.002, -2.83], [6.004, 8.005, -2.83], [2.001, 4.002, -2.83], [2.001, 8.005, -2.83], [0.0, 0.0, -1.415], [0.0, 4.002, -1.415], [4.002, 0.0, -1.415], [4.002, 4.002, -1.415], [0.0, 2.001, 0.0], [0.0, 6.004, 0.0], [4.002, 2.001, 0.0], [4.002, 6.004, 0.0], [2.001, 6.004, 1.415], [2.001, 2.001, 1.415], [6.004, 6.004, 1.415], [6.004, 2.001, 1.415], [2.001, 8.005, 2.83], [2.001, 4.002, 2.83], [6.004, 8.005, 2.83], [6.004, 4.002, 2.83], [4.002, 4.002, 4.245], [4.002, 0.0, 4.245], [8.005, 4.002, 4.245], [8.005, 0.0, 4.245], [4.002, 6.003, 5.678], [4.002, 1.999, 5.678], [-0.001, 6.003, 5.678], [-0.001, 1.999, 5.677], [1.999, 5.979, 7.061], [6.002, 5.979, 7.061], [6.002, 2.027, 7.06], [1.999, 2.027, 7.06], [2.001, -0.001, 8.484], [6.005, -0.001, 8.484], [6.002, 4.0, 8.509], [1.997, 4.0, 8.509], [0.0, 0.0, 9.879], [4.003, 0.0, 9.875], [8.001, 4.002, 9.875], [3.999, 4.002, 9.87], [4.0, 2.029, 11.36], [4.0, 5.969, 11.36], [8.002, 5.969, 11.366], [-0.002, 2.029, 11.366], [1.998, -0.005, 11.998], [6.001, -0.005, 12.0], [3.997, 1.952, 14.299], [7.999, 1.947, 14.311], [3.998, 6.032, 14.301], [-0.004, 6.037, 14.312], [2.005, -0.008, 14.618], [6.0, -0.008, 14.619], [1.987, 3.993, 14.707], [6.002, 3.993, 14.709], [7.992, 3.989, 16.515], [7.987, 7.992, 16.56], [3.991, 3.989, 16.477], [3.987, 7.992, 16.517], [5.995, 1.948, 16.982], [5.996, 6.031, 16.982], [1.982, 1.946, 16.979], [1.982, 6.032, 16.979], [7.988, 3.988, 19.299], [7.987, 7.99, 19.312], [3.983, 3.988, 19.241], [3.982, 7.99, 19.255], [5.952, 1.992, 19.74], [5.952, 5.986, 19.74], [2.016, 1.992, 19.735], [2.016, 5.986, 19.736]]}, "structure_relaxed_in_r2scan": {"lattice_angstrom": [[8.005, 0.0, 0.0], [0.0, 8.005, 0.0], [1.988, 1.988, 36.292]], "species": ["Ge", "Ge", "Ge", "Ge", "Sc", "Sc", "Sc", "Sc", "Sc", "Sc", "Te", "Te", "Te", "Te", "Be", "Be", "Be", "Be", "Te", "Te", "Te", "Te", "Be", "Be", "Be", "Be", "Te", "Te", "Te", "Te", "Be", "Be", "Be", "Be", "Te", "Te", "Te", "Te", "Be", "Be", "Be", "Be", "Te", "Te", "Te", "Te", "Be", "Be", "Be", "Be", "Te", "Te", "Te", "Te", "Be", "Be", "Be", "Be", "Te", "Te", "Te", "Te", "Be", "Be", "Be", "Be", "Te", "Te", "Te", "Te", "Be", "Be", "Be", "Be", "Te", "Te", "Te", "Te", "Sc", "Sc", "Sc", "Sc", "Sc", "Sc", "Ge", "Ge", "Ge", "Ge", "Ge", "Ge", "Ge", "Ge", "Sc", "Sc", "Sc", "Sc", "Sc", "Sc", "Sc", "Sc", "Ge", "Ge", "Ge", "Ge"], "cartesian_positions_angstrom": [[2.006, 3.999, -14.718], [2.006, 0.008, -14.719], [6.01, 0.009, -14.658], [6.01, 3.998, -14.658], [7.956, 6.006, -14.333], [4.059, 2.004, -14.332], [7.956, 2.004, -14.329], [4.06, 6.006, -14.336], [6.007, 8.005, -12.038], [6.007, 4.007, -12.037], [0.036, 6.006, -11.369], [3.974, 2.004, -11.368], [3.973, 6.006, -11.37], [0.035, 2.004, -11.366], [2.005, 2.003, -9.886], [2.005, 6.006, -9.886], [6.006, 6.006, -9.899], [6.006, 2.004, -9.898], [2.004, 8.007, -8.486], [2.003, 4.005, -8.486], [6.006, 4.005, -8.484], [6.005, 8.007, -8.484], [3.99, 0.001, -7.078], [0.016, 0.001, -7.078], [3.99, 4.004, -7.078], [0.016, 4.004, -7.079], [4.004, 6.004, -5.657], [4.004, 2.003, -5.657], [-0.001, 6.005, -5.658], [-0.001, 2.003, -5.658], [6.004, 2.001, -4.245], [6.004, 6.004, -4.245], [2.001, 2.001, -4.245], [2.001, 6.004, -4.245], [6.004, 4.002, -2.83], [6.004, 8.005, -2.83], [2.001, 4.002, -2.83], [2.001, 8.005, -2.83], [0.0, 0.0, -1.415], [0.0, 4.002, -1.415], [4.002, 0.0, -1.415], [4.002, 4.002, -1.415], [0.0, 2.001, 0.0], [0.0, 6.004, 0.0], [4.002, 2.001, 0.0], [4.002, 6.004, 0.0], [2.001, 6.004, 1.415], [2.001, 2.001, 1.415], [6.004, 6.004, 1.415], [6.004, 2.001, 1.415], [2.001, 8.005, 2.83], [2.001, 4.002, 2.83], [6.004, 8.005, 2.83], [6.004, 4.002, 2.83], [4.002, 4.002, 4.245], [4.002, 0.0, 4.245], [8.005, 4.002, 4.245], [8.005, 0.0, 4.245], [3.999, 6.004, 5.661], [3.999, 2.0, 5.661], [-0.003, 6.004, 5.661], [-0.003, 2.0, 5.661], [1.997, 5.987, 7.078], [6.0, 5.987, 7.078], [6.0, 2.016, 7.078], [1.997, 2.016, 7.078], [1.993, -0.002, 8.484], [5.997, -0.002, 8.484], [5.998, 4.001, 8.492], [1.994, 4.001, 8.492], [-0.008, -0.002, 9.894], [3.994, -0.002, 9.89], [7.998, 4.0, 9.895], [3.996, 4.0, 9.89], [3.993, 2.027, 11.36], [3.993, 5.972, 11.359], [7.995, 5.976, 11.359], [-0.009, 2.023, 11.36], [1.997, -0.003, 12.038], [5.987, -0.003, 12.037], [3.987, 1.961, 14.322], [7.99, 1.966, 14.323], [3.987, 6.027, 14.321], [-0.015, 6.022, 14.322], [1.976, -0.009, 14.674], [5.989, -0.009, 14.672], [1.992, 3.995, 14.628], [5.98, 3.995, 14.628], [7.994, 3.992, 16.531], [7.998, 7.995, 16.555], [3.992, 3.993, 16.511], [3.994, 7.995, 16.518], [6.032, 1.993, 16.98], [6.031, 5.993, 16.979], [1.954, 1.994, 16.982], [1.954, 5.992, 16.982], [7.99, 3.992, 19.313], [7.99, 7.994, 19.298], [3.988, 3.992, 19.26], [3.989, 7.994, 19.247], [5.95, 1.986, 19.709], [5.95, 5.998, 19.709], [2.024, 1.985, 19.714], [2.025, 5.998, 19.714]]}}, {"contact_face": "(021)", "contact_strains_percent": [-0.3, -4.6], "area_angstrom2": 96.1, "formula": "Be48Ge32Sc40Te54", "electron_barrier_eV": 1.27, "hole_barrier_eV": 1.14, "interface_energy_J_per_m2": -0.06, "k_mesh": [4, 2, 1], "largest_force_eV_per_angstrom": 0.041, "relaxation_settled": true, "thickest_mixed_layer_angstrom": 0.0, "contact_atoms": 72, "contact_atoms_over_3.6_angstrom_from_the_semiconductors": 56, "structure_from_the_learned_potential": {"lattice_angstrom": [[8.005, 0.0, 0.0], [0.0, 12.007, 0.0], [1.988, -1.486, 39.364]], "species": ["Sc", "Sc", "Sc", "Sc", "Sc", "Sc", "Sc", "Sc", "Ge", "Ge", "Ge", "Ge", "Ge", "Ge", "Ge", "Ge", "Sc", "Sc", "Sc", "Sc", "Sc", "Sc", "Sc", "Sc", "Te", "Te", "Te", "Te", "Te", "Te", "Be", "Be", "Be", "Be", "Be", "Be", "Te", "Te", "Te", "Te", "Te", "Te", "Be", "Be", "Be", "Be", "Be", "Be", "Te", "Te", "Te", "Te", "Te", "Te", "Be", "Be", "Be", "Be", "Be", "Be", "Te", "Te", "Te", "Te", "Te", "Te", "Be", "Be", "Be", "Be", "Be", "Be", "Te", "Te", "Te", "Te", "Te", "Te", "Be", "Be", "Be", "Be", "Be", "Be", "Te", "Te", "Te", "Te", "Te", "Te", "Be", "Be", "Be", "Be", "Be", "Be", "Te", "Te", "Te", "Te", "Te", "Te", "Be", "Be", "Be", "Be", "Be", "Be", "Te", "Te", "Te", "Te", "Te", "Te", "Be", "Be", "Be", "Be", "Be", "Be", "Te", "Te", "Te", "Te", "Te", "Te", "Sc", "Sc", "Sc", "Sc", "Sc", "Sc", "Sc", "Sc", "Ge", "Ge", "Ge", "Ge", "Ge", "Ge", "Ge", "Ge", "Sc", "Sc", "Sc", "Sc", "Sc", "Sc", "Sc", "Sc", "Ge", "Ge", "Ge", "Ge", "Ge", "Ge", "Ge", "Ge", "Sc", "Sc", "Sc", "Sc", "Sc", "Sc", "Sc", "Sc", "Ge", "Ge", "Ge", "Ge", "Ge", "Ge", "Ge", "Ge"], "cartesian_positions_angstrom": [[2.005, 7.481, -16.644], [6.007, 7.481, -16.644], [4.005, 1.464, -16.556], [8.008, 1.464, -16.556], [2.004, 4.204, -16.548], [6.007, 4.204, -16.548], [4.006, 10.255, -16.522], [8.008, 10.255, -16.522], [8.005, 5.671, -15.338], [4.003, 5.671, -15.338], [6.006, 11.636, -15.159], [2.003, 11.636, -15.159], [8.009, 8.125, -14.747], [4.007, 8.125, -14.747], [6.007, 2.166, -14.653], [2.004, 2.166, -14.653], [6.002, 6.334, -13.554], [1.999, 6.334, -13.554], [8.009, 3.624, -13.529], [4.007, 3.624, -13.529], [2.007, 9.505, -13.518], [6.01, 9.505, -13.518], [8.008, 0.342, -13.462], [4.006, 0.342, -13.462], [8.007, 10.153, -11.411], [4.004, 10.153, -11.411], [8.008, 5.854, -11.406], [4.005, 5.854, -11.406], [4.005, 2.007, -11.157], [8.007, 2.007, -11.157], [2.004, 5.96, -9.935], [6.006, 5.96, -9.935], [2.002, 10.047, -9.923], [6.004, 10.047, -9.923], [2.003, 2.005, -9.815], [6.005, 2.005, -9.816], [2.004, 8.003, -8.582], [6.008, 8.003, -8.583], [6.006, 11.99, -8.457], [2.003, 11.99, -8.457], [6.006, 4.022, -8.455], [2.005, 4.022, -8.455], [0.002, 8.005, -7.115], [4.005, 8.006, -7.116], [4.004, 4.023, -7.045], [8.007, 4.023, -7.046], [8.006, 11.989, -7.046], [4.004, 11.988, -7.046], [4.004, 2.001, -5.663], [4.003, 6.026, -5.67], [4.003, 9.984, -5.671], [0.001, 2.001, -5.663], [0.001, 6.025, -5.67], [0.001, 9.985, -5.671], [6.004, 10.006, -4.245], [6.004, 2.001, -4.245], [6.004, 6.004, -4.245], [2.001, 10.006, -4.245], [2.001, 2.001, -4.245], [2.001, 6.004, -4.245], [6.004, 12.007, -2.83], [6.004, 4.002, -2.83], [6.004, 8.005, -2.83], [2.001, 12.007, -2.83], [2.001, 4.002, -2.83], [2.001, 8.005, -2.83], [0.0, 8.005, -1.415], [0.0, 0.0, -1.415], [0.0, 4.002, -1.415], [4.002, 8.005, -1.415], [4.002, 0.0, -1.415], [4.002, 4.002, -1.415], [0.0, 10.006, 0.0], [0.0, 2.001, 0.0], [0.0, 6.004, 0.0], [4.002, 10.006, 0.0], [4.002, 2.001, 0.0], [4.002, 6.004, 0.0], [2.001, 6.004, 1.415], [2.001, 10.006, 1.415], [2.001, 2.001, 1.415], [6.004, 6.004, 1.415], [6.004, 10.006, 1.415], [6.004, 2.001, 1.415], [2.001, 8.005, 2.83], [2.001, 12.007, 2.83], [2.001, 4.002, 2.83], [6.004, 8.005, 2.83], [6.004, 12.007, 2.83], [6.004, 4.002, 2.83], [4.002, 4.002, 4.245], [4.002, 8.005, 4.245], [4.002, 0.0, 4.245], [8.005, 4.002, 4.245], [8.005, 8.005, 4.245], [8.005, 0.0, 4.245], [4.0, 5.985, 5.667], [4.002, 10.006, 5.664], [4.0, 2.016, 5.67], [-0.001, 5.985, 5.667], [-0.002, 10.006, 5.664], [8.003, 2.016, 5.67], [6.002, 10.008, 7.068], [1.999, 5.982, 7.07], [6.001, 5.981, 7.069], [1.999, 10.008, 7.067], [1.998, 2.021, 7.074], [6.001, 2.022, 7.072], [2.001, 7.978, 8.459], [6.003, 7.976, 8.458], [2.0, 0.026, 8.47], [6.002, 0.028, 8.47], [5.994, 4.0, 8.562], [1.992, 4.0, 8.562], [4.002, 7.956, 9.846], [-0.001, 7.956, 9.846], [-0.002, 0.035, 9.86], [4.0, 0.035, 9.86], [3.99, 4.02, 9.976], [7.992, 4.02, 9.976], [4.027, 9.997, 11.143], [0.026, 9.997, 11.143], [3.998, 6.066, 11.402], [8.001, 6.066, 11.402], [-0.004, 1.938, 11.417], [3.998, 1.938, 11.417], [3.992, 11.642, 13.47], [7.994, 11.642, 13.47], [1.995, 5.714, 13.55], [1.998, 2.458, 13.529], [5.997, 5.714, 13.55], [6.0, 2.458, 13.529], [3.996, 8.419, 13.54], [-0.006, 8.419, 13.54], [3.997, 3.897, 14.694], [-0.005, 3.897, 14.694], [5.996, 9.84, 14.698], [1.994, 9.84, 14.699], [5.994, 0.351, 15.177], [1.992, 0.351, 15.177], [3.995, 6.354, 15.331], [7.997, 6.354, 15.331], [3.995, 1.763, 16.512], [7.997, 1.763, 16.512], [1.994, 7.798, 16.559], [5.996, 7.798, 16.559], [3.995, 10.543, 16.582], [7.997, 10.543, 16.582], [5.997, 4.532, 16.627], [1.995, 4.531, 16.627], [5.995, 11.955, 17.892], [1.993, 11.955, 17.891], [7.997, 5.968, 17.924], [3.995, 5.968, 17.924], [5.996, 2.433, 18.349], [1.993, 2.433, 18.349], [7.997, 8.471, 18.379], [3.994, 8.471, 18.379], [5.995, 9.897, 19.676], [1.992, 9.897, 19.676], [7.996, 3.856, 19.646], [3.994, 3.856, 19.646], [5.995, 6.662, 19.716], [1.993, 6.662, 19.716], [7.996, 0.635, 19.69], [3.994, 0.635, 19.69], [5.994, 2.047, 20.999], [1.992, 2.047, 20.999], [7.996, 8.101, 21.005], [3.993, 8.101, 21.005], [5.994, 4.55, 21.438], [1.992, 4.55, 21.438], [7.995, 10.589, 21.476], [3.993, 10.589, 21.476]]}, "structure_relaxed_in_r2scan": {"lattice_angstrom": [[8.005, 0.0, 0.0], [0.0, 12.007, 0.0], [1.993, -1.446, 39.45]], "species": ["Sc", "Sc", "Sc", "Sc", "Sc", "Sc", "Sc", "Sc", "Ge", "Ge", "Ge", "Ge", "Ge", "Ge", "Ge", "Ge", "Sc", "Sc", "Sc", "Sc", "Sc", "Sc", "Sc", "Sc", "Te", "Te", "Te", "Te", "Te", "Te", "Be", "Be", "Be", "Be", "Be", "Be", "Te", "Te", "Te", "Te", "Te", "Te", "Be", "Be", "Be", "Be", "Be", "Be", "Te", "Te", "Te", "Te", "Te", "Te", "Be", "Be", "Be", "Be", "Be", "Be", "Te", "Te", "Te", "Te", "Te", "Te", "Be", "Be", "Be", "Be", "Be", "Be", "Te", "Te", "Te", "Te", "Te", "Te", "Be", "Be", "Be", "Be", "Be", "Be", "Te", "Te", "Te", "Te", "Te", "Te", "Be", "Be", "Be", "Be", "Be", "Be", "Te", "Te", "Te", "Te", "Te", "Te", "Be", "Be", "Be", "Be", "Be", "Be", "Te", "Te", "Te", "Te", "Te", "Te", "Be", "Be", "Be", "Be", "Be", "Be", "Te", "Te", "Te", "Te", "Te", "Te", "Sc", "Sc", "Sc", "Sc", "Sc", "Sc", "Sc", "Sc", "Ge", "Ge", "Ge", "Ge", "Ge", "Ge", "Ge", "Ge", "Sc", "Sc", "Sc", "Sc", "Sc", "Sc", "Sc", "Sc", "Ge", "Ge", "Ge", "Ge", "Ge", "Ge", "Ge", "Ge", "Sc", "Sc", "Sc", "Sc", "Sc", "Sc", "Sc", "Sc", "Ge", "Ge", "Ge", "Ge", "Ge", "Ge", "Ge", "Ge"], "cartesian_positions_angstrom": [[2.006, 7.473, -16.682], [6.008, 7.473, -16.682], [4.007, 1.449, -16.558], [8.009, 1.449, -16.558], [2.006, 4.208, -16.545], [6.008, 4.208, -16.545], [4.007, 10.251, -16.556], [8.009, 10.251, -16.556], [8.009, 5.677, -15.354], [4.007, 5.677, -15.354], [6.008, 11.632, -15.177], [2.006, 11.632, -15.177], [8.009, 8.142, -14.772], [4.007, 8.142, -14.772], [6.008, 2.127, -14.621], [2.006, 2.127, -14.621], [6.008, 6.343, -13.579], [2.006, 6.343, -13.579], [8.009, 3.631, -13.541], [4.007, 3.631, -13.541], [2.005, 9.506, -13.552], [6.008, 9.506, -13.552], [8.009, 0.348, -13.463], [4.007, 0.348, -13.463], [8.008, 10.133, -11.408], [4.006, 10.133, -11.408], [8.008, 5.882, -11.395], [4.005, 5.882, -11.395], [4.005, 2.014, -11.148], [8.008, 2.014, -11.148], [2.004, 5.946, -9.919], [6.006, 5.946, -9.919], [2.005, 10.046, -9.931], [6.007, 10.046, -9.931], [2.004, 2.004, -9.821], [6.006, 2.004, -9.822], [2.004, 8.001, -8.566], [6.007, 8.001, -8.567], [6.006, 11.987, -8.451], [2.004, 11.987, -8.451], [6.006, 4.014, -8.437], [2.004, 4.015, -8.437], [0.002, 8.005, -7.115], [4.005, 8.005, -7.116], [4.004, 4.02, -7.044], [8.007, 4.02, -7.045], [8.007, 11.988, -7.053], [4.005, 11.987, -7.053], [4.003, 1.999, -5.653], [4.003, 6.024, -5.659], [4.003, 9.986, -5.661], [0.0, 1.999, -5.653], [0.0, 6.023, -5.659], [0.0, 9.987, -5.661], [6.004, 10.006, -4.245], [6.004, 2.001, -4.245], [6.004, 6.004, -4.245], [2.001, 10.006, -4.245], [2.001, 2.001, -4.245], [2.001, 6.004, -4.245], [6.004, 12.007, -2.83], [6.004, 4.002, -2.83], [6.004, 8.005, -2.83], [2.001, 12.007, -2.83], [2.001, 4.002, -2.83], [2.001, 8.005, -2.83], [0.0, 8.005, -1.415], [0.0, 0.0, -1.415], [0.0, 4.002, -1.415], [4.002, 8.005, -1.415], [4.002, 0.0, -1.415], [4.002, 4.002, -1.415], [0.0, 10.006, 0.0], [0.0, 2.001, 0.0], [0.0, 6.004, 0.0], [4.002, 10.006, 0.0], [4.002, 2.001, 0.0], [4.002, 6.004, 0.0], [2.001, 6.004, 1.415], [2.001, 10.006, 1.415], [2.001, 2.001, 1.415], [6.004, 6.004, 1.415], [6.004, 10.006, 1.415], [6.004, 2.001, 1.415], [2.001, 8.005, 2.83], [2.001, 12.007, 2.83], [2.001, 4.002, 2.83], [6.004, 8.005, 2.83], [6.004, 12.007, 2.83], [6.004, 4.002, 2.83], [4.002, 4.002, 4.245], [4.002, 8.005, 4.245], [4.002, 0.0, 4.245], [8.005, 4.002, 4.245], [8.005, 8.005, 4.245], [8.005, 0.0, 4.245], [4.002, 5.987, 5.654], [4.002, 10.008, 5.653], [4.001, 2.013, 5.657], [0.0, 5.987, 5.654], [-0.001, 10.008, 5.653], [8.004, 2.013, 5.657], [6.003, 10.008, 7.068], [2.001, 5.982, 7.066], [6.003, 5.981, 7.064], [2.0, 10.008, 7.067], [2.0, 2.012, 7.071], [6.003, 2.013, 7.07], [2.001, 7.977, 8.439], [6.004, 7.976, 8.438], [2.002, 0.023, 8.46], [6.004, 0.024, 8.459], [6.003, 3.997, 8.536], [2.0, 3.997, 8.537], [4.002, 7.968, 9.833], [-0.0, 7.968, 9.833], [0.0, 0.02, 9.866], [4.003, 0.02, 9.866], [4.001, 4.002, 9.957], [8.004, 4.002, 9.957], [4.018, 9.983, 11.135], [0.016, 9.983, 11.135], [4.0, 6.06, 11.373], [8.002, 6.06, 11.373], [-0.002, 1.946, 11.399], [4.001, 1.946, 11.399], [3.998, 11.617, 13.483], [8.001, 11.616, 13.483], [1.998, 5.694, 13.535], [1.998, 2.44, 13.538], [6.001, 5.694, 13.535], [6.001, 2.44, 13.538], [3.999, 8.421, 13.566], [-0.003, 8.421, 13.566], [4.0, 3.876, 14.697], [-0.003, 3.876, 14.697], [6.0, 9.857, 14.676], [1.998, 9.857, 14.676], [6.0, 0.35, 15.183], [1.997, 0.349, 15.183], [3.999, 6.338, 15.324], [8.002, 6.338, 15.324], [3.998, 1.763, 16.523], [8.001, 1.763, 16.523], [1.998, 7.78, 16.547], [6.0, 7.78, 16.547], [3.999, 10.55, 16.582], [8.001, 10.55, 16.582], [6.0, 4.53, 16.638], [1.998, 4.53, 16.638], [6.0, 11.956, 17.922], [1.997, 11.956, 17.922], [8.001, 5.955, 17.959], [3.998, 5.955, 17.959], [5.999, 2.435, 18.376], [1.997, 2.435, 18.376], [8.001, 8.478, 18.374], [3.998, 8.478, 18.374], [6.0, 9.908, 19.692], [1.997, 9.908, 19.692], [8.001, 3.859, 19.688], [3.998, 3.859, 19.688], [6.0, 6.68, 19.742], [1.997, 6.68, 19.742], [8.001, 0.652, 19.739], [3.998, 0.652, 19.739], [6.0, 2.062, 21.069], [1.997, 2.062, 21.069], [8.001, 8.125, 21.04], [3.998, 8.125, 21.04], [5.999, 4.58, 21.47], [1.997, 4.58, 21.47], [8.001, 10.616, 21.517], [3.998, 10.616, 21.517]]}}, {"contact_face": "(110)", "contact_strains_percent": [4.3, 0.2], "area_angstrom2": 64.1, "formula": "Be32Ge18Sc24Te38", "electron_barrier_eV": 0.96, "hole_barrier_eV": 1.45, "interface_energy_J_per_m2": 0.19, "k_mesh": [6, 2, 1], "largest_force_eV_per_angstrom": 0.05, "relaxation_settled": true, "thickest_mixed_layer_angstrom": 0.0, "contact_atoms": 42, "contact_atoms_over_3.6_angstrom_from_the_semiconductors": 30, "structure_from_the_learned_potential": {"lattice_angstrom": [[4.002, 4.002, 0.0], [-8.005, 8.005, 0.0], [2.546, -4.117, 38.63]], "species": ["Ge", "Ge", "Ge", "Ge", "Ge", "Ge", "Sc", "Sc", "Sc", "Sc", "Sc", "Sc", "Te", "Te", "Te", "Te", "Te", "Be", "Be", "Be", "Be", "Te", "Te", "Te", "Te", "Be", "Be", "Be", "Be", "Te", "Te", "Te", "Te", "Be", "Be", "Be", "Be", "Te", "Te", "Te", "Te", "Be", "Be", "Be", "Be", "Te", "Te", "Te", "Te", "Be", "Be", "Be", "Be", "Te", "Te", "Te", "Te", "Be", "Be", "Be", "Be", "Te", "Te", "Te", "Te", "Be", "Be", "Be", "Be", "Te", "Te", "Te", "Te", "Be", "Be", "Be", "Be", "Te", "Te", "Te", "Te", "Te", "Sc", "Sc", "Sc", "Sc", "Sc", "Sc", "Ge", "Ge", "Ge", "Ge", "Ge", "Ge", "Sc", "Sc", "Sc", "Sc", "Sc", "Sc", "Ge", "Ge", "Ge", "Ge", "Ge", "Ge", "Sc", "Sc", "Sc", "Sc", "Sc", "Sc"], "cartesian_positions_angstrom": [[-2.275, 2.446, -16.034], [-7.468, 7.779, -16.035], [-4.884, 5.104, -15.955], [1.885, 3.873, -15.332], [-3.418, 9.175, -15.218], [-0.887, 6.528, -15.201], [-0.018, 1.987, -14.544], [-5.298, 7.319, -14.348], [-2.736, 4.603, -14.33], [0.627, 5.258, -13.398], [-4.564, 10.795, -13.399], [-1.97, 8.028, -13.105], [-6.616, 8.919, -12.329], [-1.335, 3.103, -12.304], [-3.982, 6.009, -11.977], [-3.531, 9.625, -11.087], [-0.452, 6.392, -11.09], [-5.713, 9.758, -10.094], [1.726, 6.247, -10.083], [-2.253, 6.019, -9.699], [-5.755, 5.982, -9.668], [2.006, 4.001, -8.868], [-5.93, 8.012, -8.439], [-2.069, 4.0, -8.441], [-2.001, 7.998, -8.294], [3.931, 4.018, -7.199], [0.074, 3.991, -7.201], [-4.011, 8.065, -6.939], [0.011, 7.945, -6.943], [0.001, 2.002, -5.75], [0.026, 5.925, -5.658], [-4.002, 6.002, -5.628], [-4.025, 10.085, -5.657], [-6.004, 6.004, -4.245], [2.001, 2.001, -4.245], [2.001, 6.004, -4.245], [-2.001, 6.004, -4.245], [-6.004, 8.005, -2.83], [2.001, 4.002, -2.83], [-2.001, 4.002, -2.83], [-2.001, 8.005, -2.83], [0.0, 8.005, -1.415], [-4.002, 8.005, -1.415], [0.0, 0.0, -1.415], [0.0, 4.002, -1.415], [-4.002, 6.004, 0.0], [-4.002, 10.006, 0.0], [0.0, 2.001, 0.0], [0.0, 6.004, 0.0], [2.001, 6.004, 1.415], [-2.001, 6.004, 1.415], [-2.001, 10.006, 1.415], [2.001, 2.001, 1.415], [-2.001, 4.002, 2.83], [-2.001, 8.005, 2.83], [-6.004, 8.005, 2.83], [2.001, 4.002, 2.83], [0.0, 0.0, 4.245], [0.0, 4.002, 4.245], [-4.002, 4.002, 4.245], [-4.002, 8.005, 4.245], [0.076, 1.975, 5.654], [0.001, 6.004, 5.627], [-4.08, 6.026, 5.655], [-4.006, 10.005, 5.748], [-1.942, 1.991, 6.944], [-2.061, 6.014, 6.94], [-6.019, 6.074, 7.197], [-5.995, 9.936, 7.199], [-1.993, 4.003, 8.294], [1.998, 4.073, 8.44], [-2.011, 7.933, 8.439], [-6.006, 8.0, 8.856], [0.02, 7.754, 9.668], [-0.02, 4.264, 9.705], [-0.249, 0.272, 10.08], [-3.765, 7.721, 10.09], [-3.62, 5.535, 11.08], [-0.388, 2.45, 11.083], [-0.005, 5.982, 11.967], [2.894, 3.341, 12.299], [-2.912, 8.628, 12.315], [-2.026, 3.977, 13.101], [-4.791, 6.573, 13.388], [0.742, 1.377, 13.397], [1.4, 4.742, 14.329], [-1.314, 7.309, 14.334], [-3.99, 10.023, 14.534], [-0.524, 2.898, 15.194], [-3.168, 5.436, 15.209], [-5.876, 8.119, 15.325], [0.9, 6.904, 15.939], [-1.77, 9.484, 16.023], [3.558, 4.278, 16.026], [-3.656, 7.623, 16.958], [1.662, 2.367, 16.936], [-0.991, 5.023, 16.926], [-6.888, 7.103, 18.003], [-1.55, 1.819, 17.98], [-4.184, 4.441, 17.987], [-4.787, 9.218, 18.968], [0.561, 3.902, 18.957], [-2.088, 6.562, 18.977], [-4.668, 6.666, 19.657], [0.648, 1.326, 19.651], [-1.988, 3.999, 19.648], [-2.557, 8.772, 20.628], [2.732, 3.43, 20.634], [0.127, 6.081, 20.638], [-5.83, 8.226, 21.687], [-0.461, 2.88, 21.694], [-3.062, 5.549, 21.671]]}, "structure_relaxed_in_r2scan": {"lattice_angstrom": [[4.002, 4.002, 0.0], [-8.005, 8.005, 0.0], [2.577, -4.087, 38.613]], "species": ["Ge", "Ge", "Ge", "Ge", "Ge", "Ge", "Sc", "Sc", "Sc", "Sc", "Sc", "Sc", "Te", "Te", "Te", "Te", "Te", "Be", "Be", "Be", "Be", "Te", "Te", "Te", "Te", "Be", "Be", "Be", "Be", "Te", "Te", "Te", "Te", "Be", "Be", "Be", "Be", "Te", "Te", "Te", "Te", "Be", "Be", "Be", "Be", "Te", "Te", "Te", "Te", "Be", "Be", "Be", "Be", "Te", "Te", "Te", "Te", "Be", "Be", "Be", "Be", "Te", "Te", "Te", "Te", "Be", "Be", "Be", "Be", "Te", "Te", "Te", "Te", "Be", "Be", "Be", "Be", "Te", "Te", "Te", "Te", "Te", "Sc", "Sc", "Sc", "Sc", "Sc", "Sc", "Ge", "Ge", "Ge", "Ge", "Ge", "Ge", "Sc", "Sc", "Sc", "Sc", "Sc", "Sc", "Ge", "Ge", "Ge", "Ge", "Ge", "Ge", "Sc", "Sc", "Sc", "Sc", "Sc", "Sc"], "cartesian_positions_angstrom": [[-2.296, 2.415, -15.997], [-7.489, 7.776, -16.009], [-4.913, 5.067, -15.918], [1.874, 3.848, -15.344], [-3.434, 9.19, -15.246], [-0.888, 6.508, -15.223], [-0.028, 1.98, -14.502], [-5.299, 7.324, -14.36], [-2.735, 4.595, -14.339], [0.649, 5.249, -13.411], [-4.557, 10.819, -13.41], [-1.969, 8.039, -13.138], [-6.608, 8.896, -12.313], [-1.33, 3.144, -12.276], [-3.972, 6.016, -11.988], [-3.527, 9.61, -11.065], [-0.446, 6.42, -11.067], [-5.698, 9.722, -10.105], [1.717, 6.291, -10.09], [-2.266, 6.024, -9.716], [-5.743, 5.986, -9.678], [2.007, 4.004, -8.854], [-5.928, 8.005, -8.422], [-2.072, 4.016, -8.423], [-1.999, 8.0, -8.286], [3.933, 4.01, -7.207], [0.073, 3.999, -7.209], [-4.01, 8.065, -6.944], [0.013, 7.947, -6.945], [0.001, 2.003, -5.74], [0.025, 5.931, -5.644], [-4.003, 6.005, -5.614], [-4.024, 10.081, -5.644], [-6.004, 6.004, -4.245], [2.001, 2.001, -4.245], [2.001, 6.004, -4.245], [-2.001, 6.004, -4.245], [-6.004, 8.005, -2.83], [2.001, 4.002, -2.83], [-2.001, 4.002, -2.83], [-2.001, 8.005, -2.83], [0.0, 8.005, -1.415], [-4.002, 8.005, -1.415], [0.0, 0.0, -1.415], [0.0, 4.002, -1.415], [-4.002, 6.004, 0.0], [-4.002, 10.006, 0.0], [0.0, 2.001, 0.0], [0.0, 6.004, 0.0], [2.001, 6.004, 1.415], [-2.001, 6.004, 1.415], [-2.001, 10.006, 1.415], [2.001, 2.001, 1.415], [-2.001, 4.002, 2.83], [-2.001, 8.005, 2.83], [-6.004, 8.005, 2.83], [2.001, 4.002, 2.83], [0.0, 0.0, 4.245], [0.0, 4.002, 4.245], [-4.002, 4.002, 4.245], [-4.002, 8.005, 4.245], [0.072, 1.976, 5.644], [-0.001, 6.004, 5.614], [-4.079, 6.025, 5.644], [-4.007, 10.005, 5.739], [-1.944, 1.988, 6.947], [-2.063, 6.01, 6.943], [-6.014, 6.073, 7.206], [-6.004, 9.93, 7.21], [-1.998, 4.0, 8.287], [1.982, 4.07, 8.422], [-2.002, 7.929, 8.42], [-6.008, 7.997, 8.855], [0.016, 7.742, 9.68], [-0.023, 4.268, 9.721], [-0.293, 0.281, 10.09], [-3.719, 7.7, 10.101], [-3.61, 5.531, 11.064], [-0.421, 2.443, 11.067], [-0.015, 5.973, 11.979], [2.849, 3.328, 12.278], [-2.896, 8.613, 12.309], [-2.037, 3.97, 13.135], [-4.82, 6.561, 13.409], [0.742, 1.345, 13.412], [1.399, 4.735, 14.339], [-1.324, 7.304, 14.351], [-3.993, 10.024, 14.503], [-0.514, 2.884, 15.225], [-3.184, 5.441, 15.241], [-5.864, 8.122, 15.345], [0.931, 6.921, 15.911], [-1.779, 9.487, 16.008], [3.57, 4.282, 16.0], [-3.652, 7.645, 16.988], [1.686, 2.377, 16.965], [-0.964, 5.041, 16.936], [-6.898, 7.102, 17.99], [-1.553, 1.804, 17.976], [-4.196, 4.434, 17.979], [-4.777, 9.232, 18.994], [0.578, 3.917, 18.984], [-2.067, 6.573, 18.99], [-4.673, 6.652, 19.627], [0.649, 1.326, 19.63], [-1.988, 3.996, 19.617], [-2.543, 8.79, 20.628], [2.764, 3.449, 20.634], [0.155, 6.116, 20.633], [-5.82, 8.212, 21.653], [-0.462, 2.876, 21.671], [-3.067, 5.56, 21.626]]}}, {"contact_face": "(021)", "contact_strains_percent": [5.1, 0.5], "area_angstrom2": 80.1, "formula": "Be40Ge24Sc30Te45", "electron_barrier_eV": 1.61, "hole_barrier_eV": 0.8, "interface_energy_J_per_m2": 0.17, "rough_electron_barriers_at_the_semiconductors_upper_and_lower_faces_from_the_field_in_its_middle_eV": [1.46, 1.76], "k_mesh": [4, 4, 1], "largest_force_eV_per_angstrom": 0.055, "relaxation_settled": true, "thickest_mixed_layer_angstrom": 0.0, "contact_atoms": 54, "contact_atoms_over_3.6_angstrom_from_the_semiconductors": 39, "structure_from_the_learned_potential": {"lattice_angstrom": [[4.002, 8.005, 0.0], [-8.005, 4.002, 0.0], [3.287, 1.49, 38.877]], "species": ["Sc", "Sc", "Sc", "Sc", "Sc", "Sc", "Ge", "Ge", "Ge", "Ge", "Ge", "Ge", "Sc", "Sc", "Sc", "Sc", "Sc", "Sc", "Te", "Te", "Te", "Te", "Te", "Be", "Be", "Be", "Be", "Be", "Te", "Te", "Te", "Te", "Te", "Be", "Be", "Be", "Be", "Be", "Te", "Te", "Te", "Te", "Te", "Be", "Be", "Be", "Be", "Be", "Te", "Te", "Te", "Te", "Te", "Be", "Be", "Be", "Be", "Be", "Te", "Te", "Te", "Te", "Te", "Be", "Be", "Be", "Be", "Be", "Te", "Te", "Te", "Te", "Te", "Be", "Be", "Be", "Be", "Be", "Te", "Te", "Te", "Te", "Te", "Be", "Be", "Be", "Be", "Be", "Te", "Te", "Te", "Te", "Te", "Be", "Be", "Be", "Be", "Be", "Te", "Te", "Te", "Te", "Te", "Sc", "Sc", "Sc", "Sc", "Sc", "Sc", "Ge", "Ge", "Ge", "Ge", "Ge", "Ge", "Sc", "Sc", "Sc", "Sc", "Sc", "Sc", "Ge", "Ge", "Ge", "Ge", "Ge", "Ge", "Sc", "Sc", "Sc", "Sc", "Sc", "Sc", "Ge", "Ge", "Ge", "Ge", "Ge", "Ge"], "cartesian_positions_angstrom": [[0.144, 6.766, -16.687], [-7.822, 4.118, -16.655], [-3.855, 5.448, -16.632], [-2.831, 2.246, -16.498], [1.222, 3.63, -16.498], [-2.768, 8.936, -16.488], [-1.361, 4.37, -15.327], [2.815, 5.704, -15.306], [-5.28, 2.963, -15.237], [-2.091, 6.803, -14.78], [1.92, 8.118, -14.773], [-6.028, 5.56, -14.751], [-0.539, 2.217, -13.974], [0.534, 5.614, -13.824], [-0.494, 8.7, -13.673], [-4.435, 7.609, -13.622], [-3.545, 11.296, -13.606], [-3.589, 4.314, -13.552], [-3.931, 2.236, -11.382], [-4.019, 9.715, -11.377], [0.039, 1.796, -11.323], [-4.006, 5.994, -11.278], [-0.056, 6.274, -11.258], [-1.981, 10.005, -9.957], [-1.954, 1.984, -9.918], [1.977, 6.015, -9.922], [-6.007, 5.963, -9.902], [-2.02, 6.048, -9.869], [-1.978, 4.003, -8.508], [1.978, 3.996, -8.516], [-6.013, 3.973, -8.494], [2.017, 8.003, -8.49], [-1.991, 8.041, -8.473], [-3.994, 3.99, -7.089], [-4.016, 8.022, -7.083], [0.001, 4.004, -7.068], [0.013, 8.005, -7.063], [4.004, 8.005, -7.06], [0.007, 10.006, -5.66], [-4.003, 6.003, -5.681], [-4.008, 10.007, -5.656], [0.003, 2.002, -5.659], [0.002, 6.002, -5.659], [2.001, 6.004, -4.245], [-2.001, 2.001, -4.245], [-2.001, 6.004, -4.245], [-2.001, 10.006, -4.245], [-6.004, 6.004, -4.245], [2.001, 8.005, -2.83], [-2.001, 4.002, -2.83], [-2.001, 8.005, -2.83], [-6.004, 4.002, -2.83], [-6.004, 8.005, -2.83], [-4.002, 8.005, -1.415], [0.0, 0.0, -1.415], [0.0, 4.002, -1.415], [0.0, 8.005, -1.415], [-4.002, 4.002, -1.415], [-4.002, 10.006, 0.0], [0.0, 2.001, 0.0], [0.0, 6.004, 0.0], [0.0, 10.006, 0.0], [-4.002, 6.004, 0.0], [-2.001, 6.004, 1.415], [-2.001, 10.006, 1.415], [-6.004, 6.004, 1.415], [2.001, 6.004, 1.415], [-2.001, 2.001, 1.415], [-2.001, 8.005, 2.83], [-6.004, 4.002, 2.83], [-6.004, 8.005, 2.83], [2.001, 8.005, 2.83], [-2.001, 4.002, 2.83], [0.0, 4.002, 4.245], [0.0, 8.005, 4.245], [-4.002, 4.002, 4.245], [-4.002, 8.005, 4.245], [4.002, 8.005, 4.245], [-0.02, 6.004, 5.664], [0.003, 10.003, 5.667], [-4.007, 6.0, 5.674], [-3.995, 10.006, 5.644], [0.007, 2.001, 5.681], [2.004, 6.006, 7.022], [-2.007, 9.998, 7.058], [-2.001, 2.005, 7.08], [-2.019, 6.012, 7.092], [-5.995, 5.994, 7.098], [2.009, 7.975, 8.459], [2.005, 4.039, 8.472], [-2.024, 8.026, 8.506], [-2.012, 4.005, 8.522], [-5.991, 3.959, 8.521], [0.012, 7.986, 9.859], [3.982, 7.988, 9.876], [0.027, 4.058, 9.88], [-4.038, 8.055, 9.9], [-3.999, 3.932, 9.961], [0.076, 2.017, 11.253], [-0.153, 6.031, 11.295], [-4.192, 6.028, 11.345], [-3.763, 1.875, 11.391], [-3.943, 10.038, 11.468], [1.612, 7.131, 13.322], [-6.418, 4.659, 13.358], [-2.301, 5.878, 13.434], [-5.281, 8.074, 13.479], [-1.529, 2.677, 13.5], [-1.536, 9.469, 13.579], [0.204, 4.69, 14.547], [-3.91, 3.533, 14.553], [-3.892, 10.117, 14.797], [-0.682, 0.604, 15.018], [-0.594, 7.273, 15.049], [-4.647, 5.933, 15.124], [0.848, 9.371, 16.265], [0.861, 2.657, 16.28], [-3.11, 7.988, 16.289], [-2.056, 4.83, 16.43], [-6.093, 3.529, 16.439], [1.888, 6.156, 16.435], [-0.554, 6.927, 17.641], [3.431, 8.271, 17.634], [-4.549, 5.6, 17.659], [-1.366, 9.389, 18.051], [-1.375, 2.708, 18.041], [-5.371, 8.039, 18.065], [0.148, 4.787, 19.269], [-3.85, 10.131, 19.277], [-3.836, 3.461, 19.271], [-6.801, 5.644, 19.389], [-2.792, 6.986, 19.394], [1.202, 8.317, 19.371], [-1.256, 9.069, 20.614], [-1.274, 2.39, 20.604], [-5.279, 7.735, 20.634], [-6.073, 3.521, 21.002], [-2.079, 4.852, 21.025], [1.892, 6.19, 20.974]]}, "structure_relaxed_in_r2scan": {"lattice_angstrom": [[4.002, 8.005, 0.0], [-8.005, 4.002, 0.0], [3.296, 1.482, 38.885]], "species": ["Sc", "Sc", "Sc", "Sc", "Sc", "Sc", "Ge", "Ge", "Ge", "Ge", "Ge", "Ge", "Sc", "Sc", "Sc", "Sc", "Sc", "Sc", "Te", "Te", "Te", "Te", "Te", "Be", "Be", "Be", "Be", "Be", "Te", "Te", "Te", "Te", "Te", "Be", "Be", "Be", "Be", "Be", "Te", "Te", "Te", "Te", "Te", "Be", "Be", "Be", "Be", "Be", "Te", "Te", "Te", "Te", "Te", "Be", "Be", "Be", "Be", "Be", "Te", "Te", "Te", "Te", "Te", "Be", "Be", "Be", "Be", "Be", "Te", "Te", "Te", "Te", "Te", "Be", "Be", "Be", "Be", "Be", "Te", "Te", "Te", "Te", "Te", "Be", "Be", "Be", "Be", "Be", "Te", "Te", "Te", "Te", "Te", "Be", "Be", "Be", "Be", "Be", "Te", "Te", "Te", "Te", "Te", "Sc", "Sc", "Sc", "Sc", "Sc", "Sc", "Ge", "Ge", "Ge", "Ge", "Ge", "Ge", "Sc", "Sc", "Sc", "Sc", "Sc", "Sc", "Ge", "Ge", "Ge", "Ge", "Ge", "Ge", "Sc", "Sc", "Sc", "Sc", "Sc", "Sc", "Ge", "Ge", "Ge", "Ge", "Ge", "Ge"], "cartesian_positions_angstrom": [[0.139, 6.777, -16.68], [-7.819, 4.134, -16.661], [-3.856, 5.46, -16.628], [-2.826, 2.239, -16.513], [1.237, 3.61, -16.488], [-2.764, 8.929, -16.503], [-1.357, 4.367, -15.325], [2.824, 5.684, -15.303], [-5.293, 2.976, -15.25], [-2.086, 6.784, -14.767], [1.927, 8.116, -14.776], [-6.017, 5.526, -14.719], [-0.543, 2.216, -13.964], [0.523, 5.648, -13.82], [-0.478, 8.703, -13.709], [-4.429, 7.617, -13.614], [-3.566, 11.31, -13.611], [-3.618, 4.319, -13.53], [-3.958, 2.212, -11.377], [-4.022, 9.746, -11.35], [0.032, 1.814, -11.308], [-4.002, 6.004, -11.259], [-0.044, 6.242, -11.231], [-1.989, 9.999, -9.948], [-1.963, 1.981, -9.931], [1.976, 6.017, -9.909], [-6.007, 5.961, -9.896], [-2.016, 6.045, -9.862], [-1.982, 3.998, -8.504], [1.977, 3.994, -8.504], [-6.012, 3.973, -8.484], [2.013, 8.007, -8.479], [-1.99, 8.036, -8.462], [-3.992, 3.987, -7.09], [-4.016, 8.018, -7.084], [-0.001, 4.0, -7.073], [0.012, 8.001, -7.064], [4.003, 8.008, -7.066], [0.006, 10.005, -5.653], [-4.002, 6.001, -5.672], [-4.009, 10.007, -5.652], [0.002, 2.002, -5.652], [0.001, 6.0, -5.653], [2.001, 6.004, -4.245], [-2.001, 2.001, -4.245], [-2.001, 6.004, -4.245], [-2.001, 10.006, -4.245], [-6.004, 6.004, -4.245], [2.001, 8.005, -2.83], [-2.001, 4.002, -2.83], [-2.001, 8.005, -2.83], [-6.004, 4.002, -2.83], [-6.004, 8.005, -2.83], [-4.002, 8.005, -1.415], [0.0, 0.0, -1.415], [0.0, 4.002, -1.415], [0.0, 8.005, -1.415], [-4.002, 4.002, -1.415], [-4.002, 10.006, 0.0], [0.0, 2.001, 0.0], [0.0, 6.004, 0.0], [0.0, 10.006, 0.0], [-4.002, 6.004, 0.0], [-2.001, 6.004, 1.415], [-2.001, 10.006, 1.415], [-6.004, 6.004, 1.415], [2.001, 6.004, 1.415], [-2.001, 2.001, 1.415], [-2.001, 8.005, 2.83], [-6.004, 4.002, 2.83], [-6.004, 8.005, 2.83], [2.001, 8.005, 2.83], [-2.001, 4.002, 2.83], [0.0, 4.002, 4.245], [0.0, 8.005, 4.245], [-4.002, 4.002, 4.245], [-4.002, 8.005, 4.245], [4.002, 8.005, 4.245], [-0.017, 6.004, 5.655], [-0.002, 10.006, 5.661], [-4.01, 6.002, 5.666], [-4.003, 10.009, 5.638], [0.002, 2.003, 5.67], [1.999, 6.007, 7.03], [-2.017, 10.006, 7.057], [-2.003, 2.006, 7.078], [-2.015, 6.012, 7.084], [-6.003, 5.998, 7.092], [1.995, 7.981, 8.449], [1.997, 4.036, 8.465], [-2.038, 8.031, 8.482], [-2.012, 4.012, 8.506], [-6.008, 3.971, 8.508], [-0.013, 8.015, 9.836], [3.962, 7.99, 9.878], [0.024, 4.05, 9.888], [-4.04, 8.053, 9.897], [-4.009, 3.952, 9.933], [0.043, 2.003, 11.237], [-0.146, 6.066, 11.255], [-4.199, 6.03, 11.352], [-3.804, 1.931, 11.346], [-3.973, 10.022, 11.454], [1.616, 7.076, 13.345], [-6.381, 4.723, 13.379], [-2.266, 5.891, 13.427], [-5.223, 8.068, 13.54], [-1.543, 2.63, 13.512], [-1.542, 9.464, 13.571], [0.216, 4.656, 14.536], [-3.905, 3.52, 14.559], [-3.883, 10.143, 14.803], [-0.662, 0.585, 15.043], [-0.583, 7.266, 15.066], [-4.616, 5.929, 15.149], [0.849, 9.374, 16.287], [0.88, 2.656, 16.296], [-3.088, 7.982, 16.295], [-2.033, 4.814, 16.43], [-6.081, 3.513, 16.444], [1.902, 6.128, 16.442], [-0.549, 6.916, 17.673], [3.437, 8.272, 17.655], [-4.528, 5.591, 17.684], [-1.356, 9.38, 18.063], [-1.366, 2.696, 18.056], [-5.349, 8.015, 18.076], [0.162, 4.785, 19.294], [-3.842, 10.136, 19.306], [-3.827, 3.465, 19.301], [-6.788, 5.642, 19.386], [-2.786, 6.987, 19.411], [1.207, 8.312, 19.37], [-1.258, 9.09, 20.617], [-1.27, 2.398, 20.598], [-5.275, 7.749, 20.638], [-6.069, 3.519, 21.009], [-2.067, 4.847, 21.03], [1.901, 6.191, 20.971]]}}], "notes_on_the_results": {"notes": ["in cells 1, 2, 3 and 4 the two interfaces together are rich in the semiconductor's anions, as the search could choose among a face's endings and add atoms; a real contact with fewer to draw on could have another barrier", "the chemical potentials given are in the middle of the range that the two crystals allow; the search could add or remove atoms at those, as if from a reservoir, and the interface energy includes what that gained; had the two crystals been their only source, with pure elements left over, the same cells would give about 0.9 J/m², or less if those elements reacted in turn"]}, "run_times": ["structure search with the learned potential PET-MAD, 7 runs (104 to 174 atoms): 611 to 901 s each on 16 vCPUs (AMD EPYC).", "r²SCAN relaxation in our DFT code, 4 runs (104 to 174 atoms): 166 to 272 s each on 16 vCPUs (AMD EPYC, Intel Xeon).", "r²SCAN single point in our DFT code (104 atoms): 278 s on 16 vCPUs (AMD EPYC).", "r²SCAN single point in our DFT code (174 atoms): 111 s on 60 vCPUs (Intel Xeon).", "r²SCAN single point in our DFT code, 2 runs (112 to 139 atoms): 90 to 198 s each on 16 vCPUs (AMD EPYC)."]}